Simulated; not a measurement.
{"formula": "K2ICl", "space_group": "R-3m", "property": "orbital make-up of the electronic states", "method": {"name": "r²SCAN+rVV10, with Löwdin's projections of the states", "program": "our DFT code", "known_error": "In our tests on 61 crystals, our DFT code and VASP agreed within 0.05 eV on a centre and 1 point on a share nine times in ten, but another choice of orbitals often changes a share by 10 to 60% of itself, and typically moves a centre by 0.1 eV, or by 0.3 for an early metal's d and 0.7 for a metal's p."}, "notes": ["Our DFT code projects the states on free atoms' orbitals, made orthogonal by Löwdin's method, and our own script averages over energy, so counts and shares are approximate.", "A shell's centre is the mean energy of the middle 80% of its filled states, over all its element's atoms, and its marks are the means around their 10% and 90% points. Its count includes its share of the bonds, so a formally empty shell has one too.", "Energies are from the valence-band top, and states are counted down to −17 eV. A shell may have gaps between its marks, so its centre is a mean and needn't be a level. Weight in a distant band can pull a mark far out, and the centre too.", "The shares of the highest filled and the lowest empty state are means over any states that are degenerate with them. Those within 0.3 eV can differ, since a flatter band nearby can outweigh that state.", "These states are calculated without spin–orbit coupling, which would split I 5p.", "The remaining notes are on the crystal's structure and ground state.", "The gap of a halide in r²SCAN+rVV10 is typically 25 to 35% too narrow, by our tests.", "With spin–orbit coupling a gap in r²SCAN+rVV10 is usually too narrow, so it needn't be nearer the real one than the gap without."], "caution": "Some of these results are doubtful; see the notes after them.", "structure": {"cell": {"a": 4.67, "c": 23.009}, "sites": [["K", "6c", 0, 0, 0.2398], ["I", "3a", 0, 0, 0], ["Cl", "3b", 0, 0, 0.5]], "relaxed_in": "r²SCAN+rVV10", "starting_structure": "a calculated one from the Alexandria database"}, "values": {"filled_shells": {"K 3p": {"electrons_per_atom": 6.0, "centre_eV": -12.33, "lower_mark_eV": -12.4, "upper_mark_eV": -12.2}, "I 5p": {"electrons_per_atom": 5.7, "centre_eV": -0.66, "lower_mark_eV": -1.2, "upper_mark_eV": -0.2}, "Cl 3p": {"electrons_per_atom": 5.8, "centre_eV": -1.84, "lower_mark_eV": -2.1, "upper_mark_eV": -1.6}}, "shares_within_0.3_eV_of_the_valence_band_top_percent": {"I 5p": 98, "the rest": 1}, "shares_within_0.3_eV_of_the_conduction_band_bottom_percent": {"I 5p": 1, "Cl 3p": 1, "the rest": 98}, "shares_of_the_highest_filled_state_percent": {"I 5p": 98, "Cl 3p": 1, "the rest": 1}, "shares_of_the_lowest_empty_state_percent": {"the rest": 100}}, "ground_state": {"method": "r²SCAN+rVV10", "program": "our DFT code", "energy_above_hull_meV_per_atom": 18, "magnetic_order": "none"}, "notes_on_the_results": {"notes": ["The highest energy at which K 3p holds most of the states is −12.20 eV, and the next band begins 1.40 eV above that.", "The rest of the states lies in shells that aren't named, such as most elements' outer s, or in no orbital, as between the atoms. At the conduction-band bottom it is so large that the named shells are a poor description. Most metals' empty p shells aren't projected on, so their neighbours' counts and shares take in part of that weight."]}, "run_times": {"this_property": ["Our DFT code, r²SCAN+rVV10 single point with density of states (4 atoms, 7×7×7 k-mesh, 14×14×14 k-mesh for the density of states): 15 s on 16 vCPUs (Intel Xeon)."]}}